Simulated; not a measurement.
{"formula": "Na2ScCl5", "space_group": "Cmcm", "property": "orbital make-up of the electronic states", "method": {"name": "r²SCAN+rVV10, with Löwdin's projections of the states", "program": "our DFT code", "known_error": "In our tests on 61 crystals, our DFT code and VASP agreed within 0.05 eV on a centre and 1 point on a share nine times in ten, but another choice of orbitals often changes a share by 10 to 60% of itself, and typically moves a centre by 0.1 eV, or by 0.3 for an early metal's d and 0.7 for a metal's p."}, "notes": ["Our DFT code projects the states on free atoms' orbitals, made orthogonal by Löwdin's method, and our own script averages over energy, so counts and shares are approximate.", "A shell's centre is the mean energy of the middle 80% of its filled states, over all its element's atoms, and its marks are the means around their 10% and 90% points. Its count includes its share of the bonds, so a formally empty shell has one too.", "Energies are from the valence-band top, and states are counted down to −17 eV. A shell may have gaps between its marks, so its centre is a mean and needn't be a level. Weight in a distant band can pull a mark far out, and the centre too.", "The shares of the highest filled and the lowest empty state are means over any states that are degenerate with them. Those within 0.3 eV can differ, since a flatter band nearby can outweigh that state.", "The rest of the states lies in shells that aren't named, such as most elements' outer s, or in no orbital, as between the atoms. Most metals' empty p shells aren't projected on, so their neighbours' counts and shares take in part of that weight.", "The d shell of Sc is wide enough to take in part of the neighbours' states, so its weight in the filled states can be too high.", "The remaining notes are on the crystal's structure and ground state.", "The gap of a halide in r²SCAN+rVV10 is typically 25 to 35% too narrow, by our tests."], "values": {"filled_shells": {"Sc 3d": {"electrons_per_atom": 1.5, "centre_eV": null, "lower_mark_eV": null, "upper_mark_eV": -1.1}, "Cl 3p": {"electrons_per_atom": 5.6, "centre_eV": -1.36, "lower_mark_eV": -2.6, "upper_mark_eV": -0.4}}, "shares_within_0.3_eV_of_the_valence_band_top_percent": {"Cl 3p": 98, "Sc 3d": 1, "the rest": 1}, "shares_within_0.3_eV_of_the_conduction_band_bottom_percent": {"Sc 3d": 88, "Cl 3p": 8, "the rest": 4}, "shares_of_the_highest_filled_state_percent": {"Cl 3p": 99, "the rest": 1}, "shares_of_the_lowest_empty_state_percent": {"Sc 3d": 90, "Cl 3p": 7, "the rest": 3}}, "structure": {"cell": {"a": 5.144, "b": 13.207, "c": 12.835}, "sites": [["Na", "8f", 0, 0.1506, 0.0639], ["Sc", "4c", 0, 0.8185, 0.25], ["Cl", "4c", 0, 0.2933, 0.25], ["Cl", "8f", 0, 0.0499, 0.6207], ["Cl", "8f", 0, 0.3079, 0.6031]], "relaxed_in": "r²SCAN+rVV10", "starting_structure": "a calculated one from the Alexandria database"}, "ground_state": {"method": "r²SCAN+rVV10", "program": "our DFT code", "energy_above_hull_meV_per_atom": 59, "magnetic_order": "none"}, "notes_on_the_results": {"notes": ["Part of Sc 3d lies far down, among the s bands, which pull its lower mark down to −10.5 eV, and can pull its centre too, which comes out at −2.53 eV, so neither is given as a value."]}, "run_times": {"this_property": ["Our DFT code, r²SCAN+rVV10 single point with density of states (16 atoms, 108 k-points, 720-point k-mesh for the density of states): 61 s on 16 vCPUs (Intel Xeon)."]}}